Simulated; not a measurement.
{"formula": "CaZrSi2O7", "space_group": "C2", "property": "point defect", "of": {"defect": "Ca vacancy"}, "method": {"name": "r²SCAN supercell at one k-point, searched from several starting structures in PBEsol, corrected for its size, and set against HSE06's band edges", "program": "VASP 6.6.1, with our DFT code for the band edges and the permittivity, and pydefect 0.10.1 for the correction", "known_error": "This sort of defect wasn't checked systematically, but donors' levels deeper than 0.1 eV were 0.4 eV from measured ones on average, and anion vacancies' 0.6 eV; formation energies were 0.5 eV off for Schottky and Frenkel pairs, nearly all in halides, and a like calculation of neutral oxygen vacancies was 0.8 eV off."}, "notes": ["Charges from +4 to −2 were calculated, in a supercell of 88 atoms whose images lie 10.5 Å apart. There, at one mean-value k-point, away from Γ, VASP relaxed 55 defect structures with PBEsol, and then, with r²SCAN, the best at each charge that the defect held. A relaxation stops, often at its first step in the second functional, once it is predicted to gain under 4 meV more in the first or 8 meV in the second, and that gain is counted. One that runs out of steps may have up to 50 meV left. The size correction (after Kumagai and Oba) uses a static permittivity of 8.8 to 15.3 by axis.", "Only the nearest neighbours are listed, so longer bonds may be left out.", "The remaining notes are on the crystal's structure and ground state.", "The gap in r²SCAN is typically 20 to 30% too narrow, by our tests."], "caution": "Some of these results are doubtful; see the notes after them.", "values": {"stable_charges": null, "transition_levels": null, "formation_energy_with_fermi_level_at_valence_band_top_eV": null, "formation_energy_with_fermi_level_in_mid_gap_eV": null}, "structure": {"cell": {"a": 6.855, "b": 8.675, "c": 4.69, "beta": 101.52}, "sites": [["Ca", "2a", 0, 0, 0], ["Zr", "2a", 0, 0.6084, 0], ["Si", "4c", 0.2132, 0.2858, 0.4186], ["O", "2b", 0, 0.2338, 0.5], ["O", "4c", 0.1247, 0.7929, 0.2802], ["O", "4c", 0.1909, 0.4469, 0.2366], ["O", "4c", 0.235, 0.6464, 0.7872]], "relaxed_in": "r²SCAN", "starting_structure": "a measured one from the Crystallography Open Database"}, "ground_state": {"method": "r²SCAN", "program": "our DFT code", "energy_above_hull_meV_per_atom": 9, "magnetic_order": "none"}, "notes_on_the_results": {"notes": ["The band edges are HSE06's, by our DFT code, 6.6 eV apart. Aligned by the mean electrostatic potential, HSE06's valence-band top lies 0.82 eV below r²SCAN's, and its conduction-band bottom 0.42 eV above r²SCAN's, whose gap is 5.36 eV with the supercell's settings. Unless it is said below, a deep level stays put while those edges move, so its depth changes by that edge's shift.", "The defect's levels aren't settled, since at a charge of 0 a run didn't finish or didn't settle.", "The study goes on without counting those runs of the defect, so none of the numbers below is settled. As the Fermi level rises through the gap, the defect's charge goes from +2 to +1, then −1, then −2. (+2/+1) lies 0.33 eV above the valence-band top and 6.26 eV below the conduction-band bottom. (+1/−1) isn't settled: at a charge of 0, a state that holds its hole may be missing. The charge of +1 may not be stable at all, since the state at a charge of 0 may lie lower. (−1/−2) lies 1.89 eV above the valence-band top and 4.71 eV below the conduction-band bottom: its hole traps itself on a pair of O that were 2.74 Å apart. That comes from the closed shell's own orbital, counted from the band edge, which avoids the self-interaction that spreads such a carrier. This level moves with that edge, so HSE06's shift is no part of its depth.", "At a charge of −2, its 6 nearest O (at first 2.28 to 2.62 Å away) move by up to 0.4 Å outwards. At a charge of +1, with one unpaired electron and 70% of the atoms' spin on one O, one O atom nearby moves 1.8 Å, and then has 1 O at 1.37 Å. At a charge of +2, one O atom nearby moves 2.2 Å, into the empty site, and then has 2 O at 1.47 to 1.51 Å. At a charge of −1 the defect has the trapped hole. It is shared by two O, which close from 2.74 to 2.36 Å and hold 61% and 30% of its orbital.", "Formation energy, not settled: 0.98 eV with the Fermi level in mid-gap (3.67 eV at the valence-band top and −5.61 eV at the conduction-band bottom), under the conditions of growth that favour the defect most, with a chemical potential, counted from the element at 0 K, of −6.22 eV for Ca, in equilibrium with O₂ gas at 1000 K and 1 bar, solid CaSiO₃ from the Materials Project and solid SiO₂ from the Materials Project. Under the conditions that favour it least, it costs 3.78 eV more. Where the energy is below zero, the defect would form until it had moved the Fermi level. These energies put the crystal 9 meV per atom above its competing phases of other formulas, which is within the functional's error, so it is taken as level with them, which narrows the chemical potentials' range or fixes them.", "At a charge of −1 the defect can capture an electron from the conduction-band bottom, which frees 4.71 eV. Its luminescence isn't settled, since its levels aren't, so these numbers are only for information. The atoms then move, by 2.9 amu^½ Å in mass-weighted distance, and give 1.52 eV to phonons, so the emission peaks at 3.19 eV. Of that relaxation, 0.39 eV is the correction for the cell's size, mostly for the ions' polarisation beyond it. The motion and its forces are only those within the cell. By the forces that set off that motion, the phonons' mean energy is 72 meV, and so the Huang–Rhys factor is 21. That makes the band 0.78 eV wide at half its height in the cold, and 0.83 eV at 300 K. The two states' parabolas cross 1.7 eV up, which is the classical barrier to capture without light. Any error in HSE06's gap passes into these energies.", "At a charge of 0 at least one starting structure didn't settle, or rearranged the whole cell, and is left out. At a charge of 0 or above, the vacancy's holes can bond the anions around it in many ways. So further starting structures brought those anions together, or moved one towards the empty site. The most promising new structures, if any, were also relaxed in r²SCAN, and count where it finds them clearly lower. A still lower one isn't ruled out.", "These further numbers aren't settled. By r²SCAN's own states, at +4, +3, +2, +1, 0, −1 and −2, without the trapped one, (+1/−2) lies 1.19 eV above the valence-band top, and the metastable (0/−1) lies 1.22 eV above the valence-band top. A carrier in a wide orbital is counted from its band edge there, and moves with it from r²SCAN to HSE06. The energy of so spread a hole depends on the cell. At its one k-point, the perfect crystal's highest filled level lies 0.03 eV below the valence-band top."]}, "run_times": {"this_property": ["Our DFT code, r²SCAN single point (11 atoms, 75 k-points): 9 s on 4 vCPUs (AMD EPYC).", "Our DFT code, HSE06 single point with band energies (11 atoms, 36 k-points, bands at 3 k-points): 34 s on 16 vCPUs (AMD EPYC).", "Our DFT code, r²SCAN single point with band energies (11 atoms, 144 k-points, bands at 4 k-points): 11 s on 4 vCPUs (AMD EPYC).", "Our DFT code, r²SCAN DFPT Γ-point phonons, permittivity and Born charges with their ground state (11 atoms, 75 k-points, further k-points of its own for the field's response): 24 s on 16 vCPUs (AMD EPYC).", "pydefect, finite-size charge corrections, 59 runs: 2 to 4 s each on 4 vCPUs, summing to 2.3 min.", "Its runs, timed or not, include those on the perfect crystal, and any on an element, but not those behind its hull of competing phases."]}}